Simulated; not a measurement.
{"title": "HBr turning NH₂ into NH₃, on bare cubic TaN(100), distorted (after 2 HBr)", "sort": "an anion's removal by an acid", "process": "chemical etching, by neutral molecules or atoms in a vacuum, with no ions, light or solvent", "equation": "*Ta + *NH₂ + HBr(g) → *Ta–Br + NH₃(g)", "notation": "A star marks an atom that is bound to the rest of the solid, a dot a dangling bond, and (g) one molecule or atom in the gas. A cation is written with every halogen that touches it, shared ones included, and without its other anions, so that isn't its valence.", "surface": "bare cubic TaN(100), distorted. The surface had already been through *Ta + *N + HBr(g) → *Ta–Br + *N–H. Then came *Ta + *NH + HBr(g) → *Ta–Br + *NH–H. Each earlier step gave the lowest such product that a search found, whatever its barrier.", "molecules": ["HBr, hydrogen bromide"], "series": [{"series": "A molecule parts over two of the surface's atoms (the etchant: HBr; the proton's relay: none; the earlier steps: 2 × HBr on one anion; the atoms to which its halves are drawn: a cation and NH₂)", "what_changes": "the surface and its site", "here": "bare cubic TaN(100), distorted; Ta and NH₂"}, {"series": "A molecule parts over two of the surface's atoms (the etchant: HX; the proton's relay: none; the surface: bare cubic TaN(100), distorted; the earlier steps: 2 × HX on one N; the atoms to which its halves are drawn: Ta and NH₂)", "what_changes": "the halogen X", "here": "Br"}], "method": {"slab": "The slab was cut from the bulk crystal, with 3 atomic layers. The lowest is held at the bulk's places. The best arrangements from annealing with the learned potential PET-MAD-S were at most 0.01 eV lower in DFT. For this record DFT relaxed all but the 32 held atoms of the slab's 100 (Ta₄₈N₄₈H₂Br₂), in a periodic cell of 12.41 by 12.41 Å at 90° (1.54 nm²) that is 22.5 Å high.", "dft": "Plane-wave PAW DFT, with a cutoff of 510 eV (around which the plane waves fade out), a 3×3 mesh of k-points centred on Γ, Gaussian smearing of 0.2 eV and a dipole correction. Each gas is one molecule in a box, at the same cutoff. Structures were converged on r²SCAN+rVV10's own forces, to 0.03 eV/Å unless a doubt says otherwise, by our optimiser, in which a learned potential only chooses the next point. Each energy is then a single point with a search for lower electronic states, magnetic ones included. The values in rev-vdW-DF2 and RPBE are such single points on r²SCAN+rVV10's structures, and not those methods' own minima or saddles. RPBE has no dispersion term, so can put a state that dispersion binds, as it does a large adsorbed molecule, far too high.", "search": "Paths were searched with the potential PET-MAD (PET-MAD-S 1.6, learned from r²SCAN without spin), with D3(BJ) added. From 4 choices of reacting atoms it relaxed 105 poses with the bonds half made, tried to climb from 11 of them to saddles, and drove the bonds from 10 other starts, and found 5 paths, repeats included. The choices were of these sorts: over two bonded atoms; over two atoms that aren't bonded. One of the lowest paths was then tried in DFT. A lower path, or another reaction altogether, may exist. Any barrier between the gas and the path's start wasn't searched for in DFT. Beside those counts, a second search from 29 new starts, with another learned potential, offered DFT no further path. The lowest product was also sought by a second search, from new starts.", "zero_point_terms": "They are harmonic, from the vibrations of 19 atoms at and around the reacting bonds, with all the others held.", "warnings": "The optimiser's points go through the program's interface for dynamics, which can warn of a trajectory's energy whenever the search jumps to an unrelated structure. A real change of electronic state at a given structure shows against its single point, and is then listed as a doubt."}, "known_errors": ["This sort of step hasn't been checked against measurements. Where 17 saddles from the same search were set against experiments, mostly for small molecules on silicon and metals, r²SCAN+rVV10's energy from the gas was off by 0.38 eV on average (70% of their mean size), and too low in 16. In a related check of 14 measured bonds of H, O, Cl and I atoms to metals, r²SCAN+rVV10 overbound by a mean 12% (28% in the four with a halogen), where RPBE erred by 5%.", "In a random 44 steps with a whole barrier, a harder search from another seed moved that by a mean 0.04 eV (3%), and lowered no highest saddle by over 0.05 eV, but in two it found only a barrier 0.3 or 0.5 eV (5 or 48%) higher. Of eight with a partial or stray path, it lowered one by 1.05 eV (75% of those barriers' mean). Of 11 with no barrier, it gave a saddle in one. ", "Energies are electronic ones, extrapolated to no smearing, with no zero-point, thermal or entropy terms and no spin–orbit coupling. They hold for this slab and coverage, and the slab's size wasn't varied for this case.", "A surface that earlier steps prepared may not be in its lowest form. "], "doubts": ["Real cubic TaN has vacancies. This perfect, thin slab distorts, which lifts one top N in four and lowers the energy by about 0.17 eV for each top Ta. That pattern is this cell's, not a measured one, and an adsorbate can change it.", "Some of these results are doubtful; see the notes after them."], "reacting_bonds": {"mechanism_searched": "The molecule's Br goes to Ta. Its H goes to NH₂, which leaves as NH₃.", "site_and_mechanism": "over two atoms that aren't bonded", "bonds_to_form": ["Ta70–Br101", "N85–H102"], "bonds_to_break": ["Br101–H102"], "bonds_free_to_break_or_stay": ["N85–Ta73", "N85–Ta74"]}, "outcome": "No saddle was found. At the path's start the gas has already split, but with Br101 on Ta74. The atoms were dragged into the named bonding, with that on Ta70, and fell out of it when they were let go. So as far as it was followed, the step needs only the rise to the products apart. The rest of the way to the gas wasn't calculated.", "values": [{"quantity": "rise with no saddle", "definition": "The energy of the products apart less that of the path's start. r²SCAN+rVV10 found no saddle on the way. The other methods didn't test for one.", "eV": {"r²SCAN+rVV10": 2.0, "rev-vdW-DF2": 1.84, "RPBE": 1.19}, "agreement": "The slab's 2 methods with dispersion span 0.16 eV, or 8% of r²SCAN+rVV10's value.", "zero_point_term_to_add_eV": {"r²SCAN+rVV10": -0.15}}, {"quantity": "reaction energy", "definition": "The energy of the products apart less that of the reactants apart. It's negative where the step releases energy. The surface after was relaxed from this path's end, and may not be in its lowest form.", "eV": {"r²SCAN+rVV10": -0.55, "rev-vdW-DF2": -0.5, "RPBE": -0.63}, "agreement": "The slab's 2 methods with dispersion agree on the sign, and span 0.05 eV, or 9% of r²SCAN+rVV10's value. RPBE, without dispersion, has the same sign as r²SCAN+rVV10.", "zero_point_term_to_add_eV": {"r²SCAN+rVV10": 0.07}}, {"quantity": "reaction energy to the lowest product found", "definition": "The same equation's energy, to the lowest product of a separate search over sites and conformers, which a learned potential proposed and DFT relaxed. No path to that product was calculated. This case's series take this value. Its route or site: over two atoms that aren't bonded. In it Ta70 is bonded to N54, N81, N82, N86 and Br101; Ta73 is bonded to N57, N92, N89 and N88; Ta74 is bonded to N90, N58, N89, N86 and Br101; Br101 is bonded to Ta74 and Ta70. The lowest product also has Ta66–Br99 formed, and Ta70–Br99 parted, which its energy includes.", "eV": {"r²SCAN+rVV10": -0.7, "rev-vdW-DF2": -0.72, "RPBE": -0.77}, "agreement": "The slab's 2 methods with dispersion agree on the sign, and span 0.02 eV, or 3% of r²SCAN+rVV10's value. RPBE, without dispersion, has the same sign as r²SCAN+rVV10."}], "notes": ["In rev-vdW-DF2 the atoms' moments differ much from r²SCAN+rVV10's in the surface before the step, the path's start and the surface after the step.", "In RPBE the atoms' moments differ much from r²SCAN+rVV10's in the surface before the step, the path's start and the surface after the step."], "states": {"about": "All of these are r²SCAN+rVV10's, unless a key names another method. An atom's number is its place in the cell, and a bonded neighbour is any atom within about 1.3 times the sum of the covalent radii, which at a saddle can be a mere contact. Energies count from the surface before the step, with any arriving gas far away. Stiff vibrations are the harmonic ones above 1300 cm⁻¹, of the atoms around the reacting bonds alone. Atoms' moments are Hirshfeld's. Where a molecule has no bound empty level, its LUMO is a state of its box. A d band's centre is taken from 10 eV below the Fermi level to 5 eV above. The dipole is the whole cell's, and is positive where its positive end is on top.", "in_order": [{"state": "the surface before the step", "is": "a minimum", "lengths_Å": {"N85–Ta73": 2.18, "N85–Ta74": 2.22}, "stiff_vibrations_per_cm": [1538, 3377, 3476], "bonded_neighbours_Å": {"Ta70": "N82 2.15, N86 2.21, N54 2.24, N81 2.31, Br99 2.59", "Ta73": "N88 2.16, N57 2.18, N85 2.18, N92 2.23, N89 2.29", "Ta74": "N58 2.16, N90 2.16, N85 2.22, N86 2.24, N89 2.30", "N85": "H98 1.02, H100 1.02, Ta73 2.18, Ta74 2.22"}, "bader_charges_e": {"Ta70": 1.71, "Ta73": 1.86, "Ta74": 1.83, "N85": -1.36}, "moments_muB": {"cell": -0.65, "Ta70": 0.0, "Ta73": 0.01, "Ta74": 0.03, "N85": 0.0}, "work_function_eV": 4.07, "d_band_centres_from_the_fermi_level_eV": {"Ta70": 0.07, "Ta73": -0.01, "Ta74": 0.01}, "cell's_moment_by_method_muB": {"r²SCAN+rVV10": 0.7, "rev-vdW-DF2": 0.0, "RPBE": 0.4}, "dipole_e_Å": -0.27}, {"state": "the arriving gas", "is": "a molecule of HBr", "lengths_Å": {"Br101–H102": 1.42}, "stiff_vibrations_per_cm": [2637], "bonded_neighbours_Å": {"Br101": "H102 1.42", "H102": "Br101 1.42"}, "bader_charges_e": {"Br101": -0.13, "H102": 0.13}, "homo_lumo_gap_eV": {"r²SCAN+rVV10": 6.8}}, {"state": "the path's start", "is": "a minimum", "energy_eV": -2.56, "lengths_Å": {"Ta70–Br101": 4.04, "N85–H102": 1.02, "Br101–H102": 2.62, "N85–Ta73": 2.23, "N85–Ta74": 3.91}, "stiff_vibrations_per_cm": [1306, 1594, 1636, 3311, 3398, 3505], "bonded_neighbours_Å": {"Ta70": "N54 2.12, N82 2.18, N86 2.21, N81 2.23", "Ta73": "N88 2.18, N89 2.21, N92 2.21, N57 2.23, N85 2.23", "Ta74": "N90 2.14, N86 2.18, N58 2.27, N89 2.38, Br101 2.56", "N85": "H102 1.02, H98 1.02, H100 1.03, Ta73 2.23", "Br101": "Ta74 2.56", "H102": "N85 1.02"}, "bader_charges_e": {"Ta70": 1.5, "Ta73": 1.72, "Ta74": 1.71, "N85": -1.2, "Br101": -0.63, "H102": 0.41, "sum over the atoms from the gas": -0.22}, "moments_muB": {"cell": -0.95, "Ta70": 0.01, "Ta73": 0.0, "Ta74": 0.0, "N85": 0.0, "Br101": 0.0, "H102": 0.0}, "work_function_eV": 4.26, "dipole_e_Å": -0.51, "other_bonds_since_the_reactants": "Ta69–Br99 and Ta74–Br101 formed, and Ta70–Br99 parted"}, {"state": "the path's end", "is": "no minimum, but the point to which the atoms were dragged", "energy_eV": -2.41, "lengths_Å": {"Ta70–Br101": 3.26, "N85–H102": 1.01, "Br101–H102": 2.86, "N85–Ta73": 2.24, "N85–Ta74": 3.95}, "other_bonds_since_the_reactants": "Ta69–Br99 and Ta74–Br101 formed, and Ta70–Br99 parted"}, {"state": "the surface after the step", "is": "a minimum", "lengths_Å": {"Ta70–Br101": 3.97}, "bonded_neighbours_Å": {"Ta70": "N54 2.12, N82 2.18, N86 2.21, N81 2.23", "Ta73": "N57 2.12, N89 2.17, N88 2.18, N92 2.20", "Ta74": "N90 2.14, N86 2.20, N58 2.25, N89 2.37, Br101 2.52", "Br101": "Ta74 2.52"}, "bader_charges_e": {"Ta70": 1.51, "Ta73": 1.58, "Ta74": 1.76, "Br101": -0.6}, "moments_muB": {"cell": -0.57, "Ta70": 0.01, "Ta73": -0.01, "Ta74": 0.01, "Br101": 0.0}, "work_function_eV": 4.49, "dipole_e_Å": -0.69, "other_bonds_since_the_reactants": "Ta69–Br99 and Ta74–Br101 formed, and Ta70–Br99 parted"}, {"state": "the leaving gas", "is": "a molecule of NH₃", "lengths_Å": {"N85–H102": 1.01}, "stiff_vibrations_per_cm": [1670, 1671, 3471, 3593, 3594], "bonded_neighbours_Å": {"N85": "H102 1.01, H98 1.01, H100 1.01", "H102": "N85 1.01"}, "bader_charges_e": {"N85": -1.05, "H102": 0.35}, "homo_lumo_gap_eV": {"r²SCAN+rVV10": 6.23}}]}, "structures": {"about": "Positions in Å of the reacting groups and the atoms that hold them, with the vacuum along +z. The minima and saddles are r²SCAN+rVV10's. The slab is periodic in its plane, so two bonded atoms may be printed a cell apart.", "the path's start": "N54 7.61 7.69 8.09; N57 10.67 4.59 8.03; N58 11.02 7.78 8.09; Ta70 7.58 7.92 10.19; Ta73 10.98 4.63 10.24; Ta74 10.86 7.90 10.35; N81 6.13 6.23 10.33; N82 6.15 9.35 10.99; N85 11.02 4.63 12.48; N86 9.24 9.36 10.45; N88 9.33 3.22 10.47; N89 12.52 6.20 10.37; N90 12.47 9.28 10.59; N92 12.48 3.02 10.49; H98 11.31 3.72 12.85; H100 10.07 4.79 12.82; Br101 10.59 7.80 12.89; H102 11.59 5.37 12.87", "the surface after the step": "N54 7.60 7.70 8.08; N57 10.66 4.60 8.05; N58 11.02 7.78 8.10; Ta70 7.58 7.92 10.19; Ta73 11.01 4.63 10.14; Ta74 10.86 7.86 10.34; N81 6.13 6.24 10.33; N82 6.14 9.35 10.99; N86 9.24 9.35 10.48; N88 9.36 3.24 10.45; N89 12.52 6.18 10.36; N90 12.44 9.27 10.62; N92 12.48 3.04 10.54; Br101 10.53 7.29 12.77"}, "notes_on_the_results": {"doubts": ["The path's start is a minimum at -2.56 eV in r²SCAN+rVV10, in which Br101–H102 parted already. No saddle was located for that, and the path covers only the way on from there.", "One of the potential's lowest adsorbed complexes reacted as DFT relaxed it, by this step or another, so there may be a way with no barrier.", "The program warned of the electronic state or energy of the path's start (unconfirmed state)."]}, "run_times": ["search for the lowest product with the learned potential PET-MAD and D3(BJ), 3 runs (98 to 102 atoms): 200 to 332 s each on 16 vCPUs (AMD EPYC, Intel Xeon).", "r²SCAN+rVV10 relaxation, with the learned potential PET-MAD choosing the steps (96 atoms): 304 s on 16 vCPUs (AMD EPYC).", "r²SCAN+rVV10 single point, with a search for lower electronic states (96 atoms): 5,437 s on 16 vCPUs (AMD EPYC).", "r²SCAN+rVV10 relaxation of a molecule in the DFT code, with the learned potential PET-MAD choosing the steps, 3 runs (2 to 4 atoms): 11 to 21 s each on 8 vCPUs (AMD EPYC, AMD EPYC 9755).", "r²SCAN+rVV10 single point of a molecule in the DFT code, with a search for lower electronic states, 3 runs (2 to 4 atoms): 13 to 21 s each on 8 vCPUs (AMD EPYC, AMD EPYC 9755).", "r²SCAN+rVV10 relaxation, with the learned potential PET-MAD choosing the steps, 15 runs (98 to 102 atoms): 1,293 to 6,753 s each on 32 vCPUs (AMD EPYC, AMD EPYC 9755, Intel Xeon, Intel Xeon 6975P-C).", "r²SCAN+rVV10 single point, with a search for lower electronic states, 17 runs (98 to 102 atoms): 888 to 5,183 s each on 32 vCPUs (AMD EPYC, AMD EPYC 9755, Intel Xeon, Intel Xeon 6975P-C, Intel Xeon Platinum 8488C).", "relaxations with the learned potential PET-MAD and D3(BJ), 2 runs (98 to 100 atoms): 136 to 176 s each on 8 vCPUs (AMD EPYC, Intel Xeon).", "search for the step's paths with the learned potential PET-MAD and D3(BJ) (102 atoms): 1,400 s on 16 vCPUs (AMD EPYC).", "starts for a second search with the learned potential PET-MAD and D3(BJ) (102 atoms): 174 s on 8 vCPUs (Intel Xeon).", "searches for saddles and their ends with a learned potential, and not DFT (102 atoms): 44 s on one shared H100.", "r²SCAN+rVV10 search for saddles and their ends in the DFT code, with the learned potential PET-MAD choosing the steps (102 atoms): 26,380 s on 32 vCPUs (Intel Xeon).", "first guesses at the step's saddles with the learned potential PET-MAD and D3(BJ) (102 atoms): 394 s on 16 vCPUs (AMD EPYC).", "relaxations with a learned potential, and not DFT (98 atoms): 22 s on one shared H100.", "checks of the proposed structures with the learned potential PET-MAD and D3(BJ) (102 atoms): 67 s on 8 vCPUs (AMD EPYC).", "rev-vdW-DF2 single point, with a search for lower electronic states, 2 runs (98 to 100 atoms): 609 to 747 s each on 32 vCPUs (AMD EPYC 9755, Intel Xeon 6975P-C).", "RPBE single point, with a search for lower electronic states, 2 runs (98 to 100 atoms): 1,479 to 1,866 s each on 32 vCPUs (AMD EPYC 9755, Intel Xeon 6975P-C).", "rev-vdW-DF2 single point of a molecule in the DFT code, with a search for lower electronic states, 2 runs (2 to 4 atoms): 11 to 12 s each on 8 vCPUs (AMD EPYC, AMD EPYC 9755).", "RPBE single point of a molecule in the DFT code, with a search for lower electronic states, 2 runs (2 to 4 atoms): 6 to 8 s each on 8 vCPUs (AMD EPYC, AMD EPYC 9755).", "rev-vdW-DF2 single points on 2 structures in the DFT code, with a search for lower electronic states (102 atoms): 1,173 s on 32 vCPUs (Intel Xeon 6975P-C).", "RPBE single points on 2 structures in the DFT code, with a search for lower electronic states (102 atoms): 2,768 s on 32 vCPUs (AMD EPYC 9755).", "r²SCAN+rVV10 force constants by finite differences in the DFT code, 3 runs (98 to 102 atoms): 10,861 to 20,532 s each on 32 vCPUs (AMD EPYC 9755, Intel Xeon 6975P-C).", "r²SCAN+rVV10 force constants by finite differences in the DFT code, 2 runs (2 to 4 atoms): 19 to 72 s each on 8 vCPUs (AMD EPYC, AMD EPYC 9755)."]}